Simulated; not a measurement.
{"formula": "Na2PtH6", "space_group": "Fm-3m", "property": "point defect", "of": {"defect": "Mg on Na's site"}, "method": {"name": "DD-RSH-CAM supercell at one k-point, with the atoms held where r²SCAN left them after a search in PBEsol, and corrected for its size", "program": "VASP 6.6.1, with our DFT code for the band gap and the permittivities, and pydefect 0.10.1 for the correction", "known_error": "Seventeen donors' levels were 0.19 eV from measured ones on average, but the six deeper than 0.1 eV were 0.4 off and the worst 1.7."}, "notes": ["This Mg has its usual valence at a charge of +1, so at −1 the last electrons may be trapped on the host's atoms beside it, or lie in its own 3s shell. Only the nearest neighbours are listed, so longer bonds may be left out.", "The remaining notes are on the crystal's structure and ground state.", "The gap in r²SCAN is typically 20 to 30% too narrow, by our tests.", "With spin–orbit coupling a gap in r²SCAN is usually too narrow, so it needn't be nearer the real one than the gap without."], "structure": {"cell": {"a": 7.266}, "sites": [["Na", "8c", 0.25, 0.25, 0.25], ["Pt", "4a", 0, 0, 0], ["H", "24e", 0.2251, 0, 0]], "relaxed_in": "r²SCAN", "starting_structure": "a calculated one from the Materials Project"}, "values": {"host_band_gap_eV": 6.06, "stable_charges": [1, -1], "transition_levels": [{"charges": "+1/-1", "above_valence_band_eV": 5.45, "below_conduction_band_eV": 0.61}]}, "ground_state": {"method": "r²SCAN", "program": "our DFT code", "energy_above_hull_meV_per_atom": 0, "magnetic_order": "none"}, "notes_on_the_results": {"notes": ["Charges from +1 to −1 were calculated, in a supercell of 72 atoms whose images lie 10.3 Å apart. There, at one mean-value k-point, away from Γ, VASP relaxed 13 defect structures with PBEsol, and then, with r²SCAN, the best at each charge that the defect held. A relaxation stops, often at its first step in the second functional, once it is predicted to gain under 4 meV more in the first or 8 meV in the second, and that gain is counted. One that runs out of steps may have up to 50 meV left. The size correction (after Kumagai and Oba) uses a static permittivity of 6.6.", "VASP then ran DD-RSH-CAM on three of the defect's structures and on the perfect cell, with the atoms held. Those are the states that were stable in r²SCAN or might become so, and the hybrid hasn't tested any other charge. The valence-band top is the perfect cell's highest level, moved by r²SCAN's step from its k-point to the true top, and the gap of 6.1 eV is DD-RSH-CAM's by our DFT code. These values leave out spin–orbit coupling, which narrows the ground state's gap by 0.15 eV. DD-RSH-CAM's share of exact exchange falls from 100% at short range to 32% at long range, which is the inverse of the crystal's electronic permittivity, and is half way between at 0.4 Å. Where a band edge is made of d levels whose shell isn't full, DD-RSH-CAM's gap can be far too wide: by 1 to 3 eV in the monoxides from MnO to NiO (Liu et al., 2020, J. Phys.: Condens. Matter 32, 015502). In our tests it is 0.7 eV too wide in TiO₂, whose shell is empty, and in LiCoO₂, whose cobalt has no moment, it is 6.5 eV where HSE06 gives 4.2.", "As the Fermi level rises through the gap, the defect's charge goes from +1 to −1. (+1/−1) lies 5.45 eV above the valence-band top and 0.61 eV below the conduction-band bottom. It takes more than one electron at once (negative U), and there the charge 0 lies 0.26 eV higher.", "Counting from the valence-band top, the study from r²SCAN's energies, in HSE06's gap of 4.6 eV, has (+1/0) shallow, about 0.13 eV from the conduction-band bottom by a hydrogen-like model.", "At a charge of +1, it has 12 H at 2.41 to 2.47 Å, where Na had 12 H at 2.58 Å. At a charge of −1, it has 7 H at 1.86 to 2.68 Å, where Na had 12 H at 2.58 Å (of which 5 H are now 2.80 to 4.00 Å away), and lies 1.3 Å off the site, and one H atom has moved 1.9 Å off its site.", "At a charge of −1 the extra electrons spread widely from each of the search's usual starting structures that settled in PBEsol, whose conduction band lies too low. So four distorted starting structures were relaxed again at a k-point where that band lies 0.58 eV higher. The lowest structure that kept those electrons localised was relaxed in r²SCAN at the usual k-point, and kept them there too."]}, "run_times": {"this_property": ["Our DFT code, r²SCAN DFPT permittivity and Born charges with their ground state (9 atoms, 5×5×5 k-mesh, further k-points of its own for the field's response): 9 s on 4 vCPUs (AMD EPYC).", "Our DFT code, RPA@r²SCAN dielectric matrix at one q-point with its ground state (9 atoms, 2×2×2 k-mesh, 861 empty bands, 150 eV screening cutoff): 16 s on 4 vCPUs (Intel Xeon).", "Our DFT code, DD-RSH-CAM single point (9 atoms, 4×4×4 k-mesh): 10 s on 16 vCPUs (Intel Xeon).", "Our DFT code, DD-RSH-CAM's screened stand-in single point with band energies (9 atoms, 4×4×4 k-mesh, bands at 1 k-point): 18 s on 16 vCPUs (Intel Xeon).", "Our DFT code, r²SCAN single point (9 atoms, 5×5×5 k-mesh): 3 s on 4 vCPUs (Intel Xeon 6975P-C).", "Our DFT code, HSE06 single point with band energies (9 atoms, 4×4×4 k-mesh, bands at 1 k-point): 6 s on 16 vCPUs (Intel Xeon).", "Our DFT code, r²SCAN single point with band energies (9 atoms, 6×6×6 k-mesh, bands at 4 k-points): 5 s on 4 vCPUs (Intel Xeon).", "Our DFT code, r²SCAN DFPT Γ-point phonons, permittivity and Born charges with their ground state (9 atoms, 5×5×5 k-mesh, further k-points of its own for the field's response): 14 s on 4 vCPUs (Intel Xeon).", "pydefect, finite-size charge corrections, 15 runs: 2 to 3 s each on 4 vCPUs (AMD EPYC), summing to 42 s.", "Its runs, timed or not, include those on the perfect crystal, and the semilocal search for the defect's structures."]}}